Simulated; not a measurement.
{"formula": "SrZrF6", "space_group": "Cmme", "property": "infrared spectrum", "method": {"name": "r²SCAN, from the harmonic vibrations at Γ and the Born charges", "program": "dft", "known_error": "In our tests of r²SCAN on 200 measured infrared and Raman lines of 41 crystals, half of the frequencies were within 1.6% and nine in ten within 7%, soft ones worst, but no intensity was compared with a measurement."}, "notes": ["By symmetry, the optical modes are 6Ag + 5B1g + 6B2g + 7B3g, seen in Raman spectra alone; 6B1u + 6B2u + 5B3u, seen in infrared spectra alone; and 4Au, seen in neither.", "Only a few kinds of bond are examined in naming a mode's motion, so it may also stretch others.", "The lines are at their harmonic, transverse frequencies, and a negative one is imaginary. Stability away from Γ wasn't calculated. Intensities are areas, averaged over directions and for a mole of the formula as it's written. A relative one has the largest as 100, and is null where symmetry forbids the line. Brackets give the direction of the field that is absorbed. Only the main shares of the kinetic energy are given.", "The remaining notes are on the crystal's structure and ground state.", "The gap of a halide in r²SCAN is typically 25 to 35% too narrow, by our tests."], "caution": "Some of these results are doubtful; see the notes after them.", "values": {"infrared_active_lines": 17, "strongest_line_cm-1": 476, "its_intensity_km_per_mol": 604, "total_intensity_km_per_mol": 2604, "highest_polar_longitudinal_frequency_cm-1": 612, "lines": [{"frequency_cm-1": -20, "symmetry": "B3g", "relative_intensity": null, "raman_active": true, "kinetic_energy": "F 100%"}, {"frequency_cm-1": 76, "symmetry": "B1g", "relative_intensity": null, "raman_active": true, "kinetic_energy": "F 94%"}, {"frequency_cm-1": 97, "symmetry": "B3u (∥ a)", "relative_intensity": 19, "raman_active": false, "kinetic_energy": "Sr 63%, F 29%"}, {"frequency_cm-1": 108, "symmetry": "B2g", "relative_intensity": null, "raman_active": true, "kinetic_energy": "Sr 62%, F 23%, Zr 16%"}, {"frequency_cm-1": 115, "symmetry": "B1u (∥ c)", "relative_intensity": 13, "raman_active": false, "kinetic_energy": "F 68%, Sr 31%"}, {"frequency_cm-1": 117, "symmetry": "B3g", "relative_intensity": null, "raman_active": true, "kinetic_energy": "Sr 92%"}, {"frequency_cm-1": 119, "symmetry": "B2u (∥ b)", "relative_intensity": 19, "raman_active": false, "kinetic_energy": "F 65%, Sr 34%"}, {"frequency_cm-1": 128, "symmetry": "Ag", "relative_intensity": null, "raman_active": true, "kinetic_energy": "Sr 96%"}, {"frequency_cm-1": 141, "symmetry": "B3u (∥ a)", "relative_intensity": 2, "raman_active": false, "kinetic_energy": "F 83%"}, {"frequency_cm-1": 142, "symmetry": "Ag", "relative_intensity": null, "raman_active": true, "kinetic_energy": "F 96%"}, {"frequency_cm-1": 151, "symmetry": "B1g", "relative_intensity": null, "raman_active": true, "kinetic_energy": "F 93%"}, {"frequency_cm-1": 161, "symmetry": "B2u (∥ b)", "relative_intensity": 11, "raman_active": false, "kinetic_energy": "F 92%"}, {"frequency_cm-1": 162, "symmetry": "B2g", "relative_intensity": null, "raman_active": true, "kinetic_energy": "F 74%, Zr 24%"}, {"frequency_cm-1": 168, "symmetry": "B1g", "relative_intensity": null, "raman_active": true, "kinetic_energy": "Zr 59%, F 41%"}, {"frequency_cm-1": 176, "symmetry": "B1u (∥ c)", "relative_intensity": 19, "raman_active": false, "kinetic_energy": "F 83%, Sr 16%"}, {"frequency_cm-1": 189, "symmetry": "Au", "relative_intensity": null, "raman_active": false, "kinetic_energy": "F 100%"}, {"frequency_cm-1": 189, "symmetry": "B3u (∥ a)", "relative_intensity": 70, "raman_active": false, "kinetic_energy": "F 57%, Zr 43%"}, {"frequency_cm-1": 204, "symmetry": "B2g", "relative_intensity": null, "raman_active": true, "kinetic_energy": "F 46%, Sr 32%, Zr 22%"}, {"frequency_cm-1": 204, "symmetry": "B3g", "relative_intensity": null, "raman_active": true, "kinetic_energy": "F 96%"}, {"frequency_cm-1": 217, "symmetry": "B3g", "relative_intensity": null, "raman_active": true, "kinetic_energy": "F 75%, Zr 24%"}, {"frequency_cm-1": 231, "symmetry": "B2u (∥ b)", "relative_intensity": 4, "raman_active": false, "kinetic_energy": "F 54%, Sr 28%, Zr 18%"}, {"frequency_cm-1": 231, "symmetry": "B1u (∥ c)", "relative_intensity": 1, "raman_active": false, "kinetic_energy": "F 59%, Sr 22%, Zr 18%"}, {"frequency_cm-1": 232, "symmetry": "Au", "relative_intensity": null, "raman_active": false, "kinetic_energy": "F 100%"}, {"frequency_cm-1": 233, "symmetry": "B2g", "relative_intensity": null, "raman_active": true, "kinetic_energy": "F 84%"}, {"frequency_cm-1": 249, "symmetry": "Ag", "relative_intensity": null, "raman_active": true, "kinetic_energy": "F 100%"}, {"frequency_cm-1": 296, "symmetry": "Ag", "relative_intensity": null, "raman_active": true, "kinetic_energy": "F 100%"}, {"frequency_cm-1": 298, "symmetry": "B1u (∥ c)", "relative_intensity": 3, "raman_active": false, "kinetic_energy": "F 86%"}, {"frequency_cm-1": 302, "symmetry": "B2u (∥ b)", "relative_intensity": 5, "raman_active": false, "kinetic_energy": "F 88%"}, {"frequency_cm-1": 309, "symmetry": "B3g", "relative_intensity": null, "raman_active": true, "kinetic_energy": "Zr 54%, F 41%"}, {"frequency_cm-1": 341, "symmetry": "B2u (∥ b)", "relative_intensity": 8, "raman_active": false, "kinetic_energy": "F 91%"}, {"frequency_cm-1": 355, "symmetry": "Au", "relative_intensity": null, "raman_active": false, "kinetic_energy": "F 100%", "motion": "stretches Zr–F"}, {"frequency_cm-1": 364, "symmetry": "B1u (∥ c)", "relative_intensity": 20, "raman_active": false, "kinetic_energy": "F 85%"}, {"frequency_cm-1": 375, "symmetry": "B1g", "relative_intensity": null, "raman_active": true, "kinetic_energy": "F 89%", "motion": "stretches Zr–F"}, {"frequency_cm-1": 392, "symmetry": "B3u (∥ a)", "relative_intensity": 38, "raman_active": false, "kinetic_energy": "F 96%", "motion": "stretches Zr–F"}, {"frequency_cm-1": 394, "symmetry": "B2g", "relative_intensity": null, "raman_active": true, "kinetic_energy": "F 96%", "motion": "stretches Zr–F"}, {"frequency_cm-1": 434, "symmetry": "B3g", "relative_intensity": null, "raman_active": true, "kinetic_energy": "F 94%"}, {"frequency_cm-1": 441, "symmetry": "B1g", "relative_intensity": null, "raman_active": true, "kinetic_energy": "F 82%, Zr 18%", "motion": "stretches Zr–F"}, {"frequency_cm-1": 471, "symmetry": "B3u (∥ a)", "relative_intensity": 10, "raman_active": false, "kinetic_energy": "F 97%", "motion": "stretches Zr–F"}, {"frequency_cm-1": 474, "symmetry": "Ag", "relative_intensity": null, "raman_active": true, "kinetic_energy": "F 100%"}, {"frequency_cm-1": 476, "symmetry": "B2u (∥ b)", "relative_intensity": 100, "raman_active": false, "kinetic_energy": "F 72%, Zr 28%", "motion": "stretches Zr–F"}, {"frequency_cm-1": 479, "symmetry": "B3g", "relative_intensity": null, "raman_active": true, "kinetic_energy": "F 91%", "motion": "stretches Zr–F"}, {"frequency_cm-1": 494, "symmetry": "B1u (∥ c)", "relative_intensity": 88, "raman_active": false, "kinetic_energy": "F 79%, Zr 21%", "motion": "stretches Zr–F"}, {"frequency_cm-1": 506, "symmetry": "B2g", "relative_intensity": null, "raman_active": true, "kinetic_energy": "F 77%, Zr 22%", "motion": "stretches Zr–F"}, {"frequency_cm-1": 565, "symmetry": "Au", "relative_intensity": null, "raman_active": false, "kinetic_energy": "F 100%", "motion": "stretches Zr–F"}, {"frequency_cm-1": 572, "symmetry": "Ag", "relative_intensity": null, "raman_active": true, "kinetic_energy": "F 100%", "motion": "stretches Zr–F"}]}, "structure": {"cell": {"a": 7.55, "b": 10.946, "c": 5.332}, "sites": [["Sr", "4g", 0, 0.25, 0.4531], ["Zr", "4a", 0.25, 0, 0], ["F", "8m", 0, 0.0764, 0.1543], ["F", "16o", 0.1888, 0.1281, 0.7385]], "relaxed_in": "r²SCAN", "starting_structure": "a calculated one from the Materials Project"}, "ground_state": {"method": "r²SCAN", "program": "dft", "energy_above_hull_meV_per_atom": 0, "magnetic_order": "none"}, "notes_on_the_results": {"notes": ["The second strongest line, at 494 cm⁻¹, is 88% as strong as the strongest, so a small error could make them change places.", "The Born charges, as means over directions and each element's atoms, are 2.67 for Sr, 4.61 for Zr and −1.21 for F. A line's dipole needn't follow from the mean Born charges, since their principal values run from −2.12 to −0.59 for F.", "The lowest vibration at Γ, at 20i cm⁻¹, is too near zero to tell whether the crystal would distort."]}, "run_times": {"this_property": ["r²SCAN DFPT Γ-point phonons, permittivity and Born charges with their ground state (16 atoms, 54 k-points, further k-points of its own for the field's response): 24 s on 16 vCPUs (AMD EPYC)."]}}